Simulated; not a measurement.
{"formula": "Bi2Te3", "space_group": "R-3m", "property": "the optical frequencies, with the atoms that move in each", "method": {"name": "lattice dynamics at Γ, starting from the crystal as relaxed in vdW-DF-cx", "program": "VASP 6.6.1", "run_in": "vdW-DF-cx", "as_run": ["VASP calculated the vibrations at Γ from displacements in vdW-DF-cx, for the relaxed crystal."], "in_general": "The harmonic frequencies at the zone centre of the primitive cell are calculated in the ground state's own method and magnetic order, for a metal or an insulator. They leave out the longitudinal shift, anharmonicity and the rest of the zone, so they can't show that a crystal is stable. Against 15 or more crystals' measurements, r²SCAN's and HSE06's highest frequency was typically 2 or 3% off, more if soft. Our DFT code gives the force constants, or VASP the forces on displaced atoms, from which our own scripts take them. The scripts impose the crystal's symmetry and the acoustic sum rule, and find the modes."}, "notes": ["VASP calculated the vibrations at Γ from displacements in vdW-DF-cx, for the relaxed crystal."], "values": {"lowest_optical_vibration_at_Γ_in_cm⁻¹": 40, "highest_vibration_at_Γ_without_the_longitudinal_shift_in_cm⁻¹": 140}, "structure": {"cell": {"a": 4.386, "c": 30.832}, "sites": [["Bi", "6c", 0, 0, 0.3993], ["Te", "3a", 0, 0, 0], ["Te", "6c", 0, 0, 0.2112]], "relaxed_in": "vdW-DF-cx", "starting_structure": "a measured one from the Crystallography Open Database"}, "notes_on_the_results": {"notes": ["Optical vibrations at Γ in cm⁻¹, each with the element that has the largest share of its kinetic energy: 40 (×2, 71% Bi), 59 (53% Bi), 69 (×2, 57% Te), 100 (×2, 95% Te), 105 (94% Te), 110 (×2, 71% Te), 130 (58% Te), 140 (53% Te). In a polar crystal these are the transverse frequencies.", "Each element's frequency in cm⁻¹, if one of its atoms moved in every primitive cell, all in step, with the other atoms held, as a root mean square over sites and directions: Bi 74 and Te 91. The root mean square of all the frequencies at Γ, with the three acoustic ones as zero, is 85 cm⁻¹."]}, "run_times": {"this_calculation": ["VASP, vdW-DF-cx forces in one displaced cell for Γ phonons, 10 runs (5 atoms): from 83 s (338 k-points) to 5.5 min (968 k-points) on 16 vCPUs, summing to 28 min."]}}